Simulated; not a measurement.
{"series": "The intrinsic stacking fault on (1 1 1) in zinc-blende In(1−x)Al(x)P", "what_changes": "the composition", "about": "These values are gathered from the members' own records, and the series may have further members that aren't given here. A pair of members is compared in the methods that have both. The methods disagree on it if two put it in opposite orders, each by more than any stated margin, and it's otherwise too close to tell if one is within that margin. Signs are counted likewise. A percentage is null where the mean size is within the margin. Agreement between methods doesn't show that they're right.", "quantities": [{"quantity": "the fault's energy, in mJ/m²", "methods_and_checks": ["r²SCAN relaxed a member in the DFT code, with plane waves and PAW, and any other functional is a single point on that structure, scaled to its own volume but for HSE06 and TASK. The changes from the pure host missed their check against six measured alloys, of Cu, Ag, Ni and Ge. All fell, as measured, but five fell too far, and the median error was 91% (19 mJ/m²). In Cu that can take the energy below zero, where the measured ones stay positive. The one semiconductor was GeSi, whose measured change is within its own error. Real alloys needn't be random."], "members": [{"member": "x = 0", "r2SCAN": 19.2, "HSE06": 16.4, "PBEsol": 18.6}, {"member": "x = 0.25", "note": "Its 3 quasirandom cells span 1.2 mJ/m².", "r2SCAN": 19.0, "HSE06": 16.4, "PBEsol": 15.7}, {"member": "x = 0.5", "note": "Its 3 quasirandom cells span 0.7 mJ/m².", "r2SCAN": 18.2, "HSE06": 15.4, "PBEsol": 11.9}, {"member": "x = 0.75", "note": "Its 3 quasirandom cells span 0.8 mJ/m².", "r2SCAN": 20.5, "HSE06": 17.4, "PBEsol": 11.0}], "agreement": {"margin": 3.0, "all methods": {"on_each_member's_sign": {"agree": 4, "disagree": 0}, "on_each_pair's_order": {"agree": 0, "disagree": 0, "too_close_to_tell": 6}}, "HSE06 against r2SCAN": {"on_each_member's_sign": {"agree": 4, "disagree": 0}, "on_each_pair's_order": {"agree": 0, "disagree": 0, "too_close_to_tell": 6}, "mean_difference": -2.83, "mean_absolute_difference_as_percent_of_the_mean_size": 14.7, "mean_absolute_difference_in_changes_between_members_as_percent_of_their_mean_size": null}, "PBEsol against r2SCAN": {"on_each_member's_sign": {"agree": 4, "disagree": 0}, "on_each_pair's_order": {"agree": 0, "disagree": 0, "too_close_to_tell": 6}, "mean_difference": -4.92, "mean_absolute_difference_as_percent_of_the_mean_size": 25.6, "mean_absolute_difference_in_changes_between_members_as_percent_of_their_mean_size": null}}}]}